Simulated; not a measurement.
{"formula": "K2PtRh2O6", "space_group": "C2/m", "property": "orbital make-up of the electronic states", "method": {"name": "r²SCAN, with Löwdin's projections of the states", "program": "our DFT code", "known_error": "In our tests on 61 crystals, our DFT code and VASP agreed within 0.05 eV on a centre and 1 point on a share nine times in ten, but another choice of orbitals often changes a share by 10 to 60% of itself, and typically moves a centre by 0.1 eV, or by 0.3 for an early metal's d and 0.7 for a metal's p."}, "notes": ["Our DFT code projects the states on free atoms' orbitals, made orthogonal by Löwdin's method, and our own script averages over energy, so counts and shares are approximate.", "A shell's centre is the mean energy of the middle 80% of its filled states, over all its element's atoms, and its marks are the means around their 10% and 90% points. Its count includes its share of the bonds, so a formally empty shell has one too.", "What a shell has below the lowest energy that is counted, as in the 2s bands of N, O and F, is left out, so its count can be short.", "Energies are from the valence-band top, and states are counted down to −12 eV, or −17 for K 3p. A shell may have gaps between its marks, so its centre is a mean and needn't be a level. Weight in a distant band can pull a mark far out, and the centre too.", "The shares of the highest filled and the lowest empty state are means over any states that are degenerate with them. Those within 0.3 eV can differ, since a flatter band nearby can outweigh that state.", "The rest of the states lies in shells that aren't named, such as most elements' outer s, or in no orbital, as between the atoms. Most metals' empty p shells aren't projected on, so their neighbours' counts and shares take in part of that weight.", "These states are calculated without spin–orbit coupling, which would split Pt 5d.", "The remaining notes are on the crystal's structure and ground state.", "In our tests on compounds of Rh, Ir, Pd, Pt or Au with oxygen or a halogen, the gap in r²SCAN was typically 30 to 50% narrower than HSE06's, which may itself be too wide."], "structure": {"cell": {"a": 5.419, "b": 9.387, "c": 6.206, "beta": 107.41}, "sites": [["K", "4g", 0, 0.1687, 0], ["Pt", "2c", 0, 0, 0.5], ["Rh", "4h", 0, 0.3336, 0.5], ["O", "4i", 0.2745, 0, 0.3337], ["O", "8j", 0.2223, 0.1655, 0.6658]], "relaxed_in": "r²SCAN", "starting_structure": "a calculated one from the Alexandria database"}, "values": {"filled_shells": {"K 3p": {"electrons_per_atom": 5.9, "centre_eV": -13.72, "lower_mark_eV": -14.2, "upper_mark_eV": -13.4}, "Pt 5d": {"electrons_per_atom": 7.7, "centre_eV": -4.16, "lower_mark_eV": -6.9, "upper_mark_eV": -1.4}, "Rh 4d": {"electrons_per_atom": 7.3, "centre_eV": -2.23, "lower_mark_eV": -6.3, "upper_mark_eV": -0.3}, "O 2p": {"electrons_per_atom": 4.9, "centre_eV": -4.35, "lower_mark_eV": -6.7, "upper_mark_eV": -1.3}}, "shares_within_0.3_eV_of_the_valence_band_top_percent": {"Rh 4d": 60, "O 2p": 32, "Pt 5d": 4, "the rest": 4}, "shares_within_0.3_eV_of_the_conduction_band_bottom_percent": {"O 2p": 34, "Pt 5d": 33, "Rh 4d": 20, "the rest": 12}, "shares_of_the_highest_filled_state_percent": {"Rh 4d": 53, "O 2p": 35, "Pt 5d": 7, "the rest": 6}, "shares_of_the_lowest_empty_state_percent": {"O 2p": 30, "Pt 5d": 30, "Rh 4d": 24, "the rest": 16}}, "ground_state": {"method": "r²SCAN", "program": "our DFT code", "energy_above_hull_meV_per_atom": 0, "magnetic_order": "none"}, "notes_on_the_results": {"notes": ["The highest energy at which K 3p holds most of the states is −13.30 eV, and the next band begins 5.80 eV above that."]}, "run_times": {"this_property": ["Our DFT code, r²SCAN single point with density of states (11 atoms, 180 k-points, 1,440-point k-mesh for the density of states): 30 s on 16 vCPUs (Intel Xeon)."]}}